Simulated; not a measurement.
{"material": "YAg on AlGaAs₂(001)", "family": "metallic compounds on III–V and II–VI semiconductors", "design": {"semiconductor": "AlGaAs2", "face": "(001)", "contact": "YAg"}, "name": "YAg on AlGaAs₂(001)", "semiconductor": "AlGaAs2", "semiconductor_face": "(001)", "contact": "YAg", "contact_structure": "relaxed from COD 1509564", "contact_space_group": "Pm-3m", "spin": "none, so any magnetic order is left out", "terminating_element": null, "segregated_element": null, "method": "Periodic cells of alternating semiconductor and contact, each with two interfaces and its own orientation of the contact, which takes the strain. The learned potential PET-MAD chose each cell's endings and arrangement. Our DFT code then relaxed all but the semiconductor's middle in r²SCAN (PAW, 480 eV). A barrier joins r²SCAN's Fermi level to the bulk's HSE06 band edges through the electrostatic potential in that middle, with spin–orbit coupling in the valence edge. It and the interface energy are means of the cell's two interfaces. The interface energy is against the bulk semiconductor and the strained contact, whose strain energy is the learned potential's, at the chemical potentials given, which are in the middle of any range that is left free, and against the pure element for any added atoms. That with no reservoir has each cell at the potentials that favour it least, of those that the two crystals allow with the difference between the two mixed elements held as given. A relaxation has settled once its forces are under 0.12 eV/Å and the next step promises under 0.03 eV, or once they are under 0.35 eV/Å and two steps have gained under 0.03 eV.", "check_against_measurements": {"summary": "This method failed its comparison with measurements on such contacts. Against 47 published barriers of cleanly laid contacts on III–V crystals, nearly all pure metals and two on an antimony-covered face, it was 0.30 eV off (root mean square), and 0.19 eV too low on average. The difference between two contacts on one crystal was 0.22 eV off, which is worse than the 0.17 eV of predicting none, though the difference between two semiconductors under one metal did beat that. These compounds, the ordered alloys and interface energies are unchecked. So these values are this method's, and aren't known to be a real contact's.", "properties": {}}, "notes": ["arsenic's chemical potential is against its layers as r²SCAN relaxed them, which lie much further apart than in grey arsenic", "every interface is clean and at 0 K; the search lets the outer 3 to 4 Å of each crystal mix, which for a reactive metal can take up most or all of the contact, as that may be only 11 Å thick", "the search is short and can miss the lowest arrangement, and the barriers have no image lowering or band bending", "the k-mesh is shifted to leave out the zone's centre, so states at a band's very edge aren't sampled; a negative barrier means that the Fermi level lies in the band, and its size is rough", "VASP supplied the band edges' small steps from the k-mesh to the true extrema, and the spin–orbit shift", "the two mixed elements' chemical potentials differ as the energies of formation of AlAs and GaAs do, or as nearly as the contact allows", "AlGaAs₂ is an ordered crystal, which stands for the alloy with equal parts", "a parent compound's calculated gap is 0.2 to 0.4 eV too narrow, so this crystal's is probably narrower than the real alloy's"], "caution": "Some of these results are doubtful; see the notes after them.", "electron_barrier_eV": 0.24, "hole_barrier_eV": 1.49, "hse06_band_gap_eV": 1.74, "interface_energy_J_per_m2": -0.99, "interface_energy_with_no_reservoir_J_per_m2": -0.58, "values_are": "means over the cells", "cells_without_a_result": 0, "barrier_standard_error_eV": 0.26, "barrier_standard_error_is": "from the difference between a cell's two interfaces", "chemical_potentials_against_the_elements_eV": {"Al": -0.79, "Ga": -0.45, "As": -0.45, "Y": -0.34, "Ag": -0.34}, "cells": [{"contact_face": "(100)", "contact_strains_percent": [-0.9, -0.9], "area_angstrom2": 64.5, "formula": "Ag15Al16As37Ga16Y18", "electron_barrier_eV": 0.24, "hole_barrier_eV": 1.49, "interface_energy_J_per_m2": -0.99, "rough_electron_barriers_at_the_semiconductors_upper_and_lower_faces_from_the_field_in_its_middle_eV": [0.51, -0.02], "k_mesh": [4, 4, 1], "largest_force_eV_per_angstrom": 0.061, "relaxation_settled": true, "thickest_mixed_layer_angstrom": 3.0, "contact_atoms": 33, "contact_atoms_over_3.6_angstrom_from_the_semiconductors": 8, "structure_from_the_learned_potential": {"lattice_angstrom": [[8.029, 0.0, 0.0], [0.0, 8.029, 0.0], [-3.653, 0.046, 36.439]], "species": ["Ag", "As", "Ag", "Ag", "Ag", "Ag", "Y", "Y", "Y", "Y", "As", "As", "As", "As", "Al", "Al", "Al", "Al", "As", "As", "As", "As", "Ga", "Ga", "Ga", "Ga", "As", "As", "As", "As", "Al", "Al", "Al", "Al", "As", "As", "As", "As", "Ga", "Ga", "Ga", "Ga", "As", "As", "As", "As", "Al", "Al", "Al", "Al", "As", "As", "As", "As", "Ga", "Ga", "Ga", "Ga", "As", "As", "As", "As", "Al", "Al", "Al", "Al", "As", "As", "As", "As", "Ga", "Ga", "Ga", "Ga", "As", "Y", "Y", "Y", "As", "Y", "As", "Ag", "Ag", "Ag", "Ag", "Ag", "As", "Y", "Y", "Y", "Y", "Y", "Ag", "Ag", "Ag", "Ag", "Ag", "Y", "Y", "Y", "Y", "Y"], "cartesian_positions_angstrom": [[3.307, 6.308, -15.046], [8.016, 4.183, -15.069], [4.793, 2.618, -15.066], [1.95, 0.874, -14.73], [5.879, 7.965, -14.385], [2.488, 3.863, -13.962], [0.041, 6.072, -12.899], [7.925, 2.16, -12.886], [4.046, 6.009, -12.287], [4.023, 1.91, -12.31], [6.073, 4.038, -11.544], [6.128, 8.021, -11.546], [1.922, 0.01, -11.574], [1.894, 4.028, -11.391], [6.129, 2.05, -9.945], [6.141, 6.01, -9.937], [1.906, 1.969, -9.929], [1.92, 6.089, -9.918], [4.02, 1.994, -8.642], [4.031, 6.038, -8.635], [0.008, 6.036, -8.438], [8.028, 2.001, -8.443], [4.017, 4.015, -7.167], [4.026, 8.033, -7.146], [0.005, 4.017, -7.025], [8.022, 8.035, -7.008], [5.994, 0.001, -5.68], [5.995, 4.015, -5.697], [2.039, 0.002, -5.692], [2.043, 4.014, -5.696], [6.022, 6.022, -4.256], [6.022, 2.007, -4.256], [2.007, 6.022, -4.256], [2.007, 2.007, -4.256], [0.0, 6.022, -2.844], [0.0, 2.007, -2.844], [4.015, 6.022, -2.844], [4.015, 2.007, -2.844], [0.0, 0.0, -1.422], [0.0, 4.015, -1.422], [4.015, 0.0, -1.422], [4.015, 4.015, -1.422], [6.022, 0.0, 0.0], [6.022, 4.015, 0.0], [2.007, 0.0, 0.0], [2.007, 4.015, 0.0], [6.022, 6.022, 1.411], [6.022, 2.007, 1.411], [2.007, 6.022, 1.411], [2.007, 2.007, 1.411], [0.0, 6.022, 2.822], [0.0, 2.007, 2.822], [4.015, 6.022, 2.822], [4.015, 2.007, 2.822], [0.0, 0.0, 4.245], [0.0, 4.015, 4.245], [4.015, 0.0, 4.245], [4.015, 4.015, 4.245], [6.058, 0.007, 5.689], [6.058, 3.995, 5.648], [1.969, 0.008, 5.728], [1.967, 3.999, 5.696], [6.079, 5.99, 7.025], [1.856, 6.002, 7.088], [6.07, 2.029, 7.082], [1.904, 2.019, 7.144], [3.987, 5.974, 8.27], [4.006, 2.086, 8.415], [7.942, 5.932, 8.751], [7.972, 2.048, 8.754], [4.49, 7.966, 9.485], [4.538, 4.143, 9.735], [6.989, 8.003, 9.793], [7.044, 3.982, 10.321], [3.034, 7.971, 11.535], [5.04, 1.936, 11.665], [1.034, 5.994, 11.558], [1.085, 1.96, 11.63], [3.088, 4.026, 11.834], [5.014, 6.093, 12.363], [7.181, -0.021, 12.35], [7.174, 3.762, 13.039], [3.043, 7.701, 14.264], [4.63, 3.894, 14.335], [7.506, 6.095, 14.404], [5.783, 1.133, 14.516], [1.228, 2.585, 14.581], [0.404, 0.294, 16.01], [5.188, 6.668, 16.226], [2.05, 5.116, 15.712], [6.898, 3.539, 16.114], [3.519, 1.864, 16.308], [2.757, 7.341, 17.924], [7.854, 5.897, 17.941], [4.187, 4.358, 17.853], [1.34, 3.057, 18.189], [6.016, 1.093, 17.859], [0.434, 0.456, 19.544], [5.213, 6.712, 19.849], [2.025, 5.293, 20.059], [6.752, 3.554, 19.648], [3.667, 1.802, 19.919]]}, "structure_relaxed_in_r2scan": {"lattice_angstrom": [[8.029, 0.0, 0.0], [0.0, 8.029, 0.0], [-3.61, 0.109, 36.423]], "species": ["Ag", "As", "Ag", "Ag", "Ag", "Ag", "Y", "Y", "Y", "Y", "As", "As", "As", "As", "Al", "Al", "Al", "Al", "As", "As", "As", "As", "Ga", "Ga", "Ga", "Ga", "As", "As", "As", "As", "Al", "Al", "Al", "Al", "As", "As", "As", "As", "Ga", "Ga", "Ga", "Ga", "As", "As", "As", "As", "Al", "Al", "Al", "Al", "As", "As", "As", "As", "Ga", "Ga", "Ga", "Ga", "As", "As", "As", "As", "Al", "Al", "Al", "Al", "As", "As", "As", "As", "Ga", "Ga", "Ga", "Ga", "As", "Y", "Y", "Y", "As", "Y", "As", "Ag", "Ag", "Ag", "Ag", "Ag", "As", "Y", "Y", "Y", "Y", "Y", "Ag", "Ag", "Ag", "Ag", "Ag", "Y", "Y", "Y", "Y", "Y"], "cartesian_positions_angstrom": [[3.218, 6.308, -15.037], [8.03, 4.16, -15.062], [4.761, 2.528, -15.088], [1.971, 0.853, -14.71], [5.779, 7.893, -14.394], [2.52, 3.835, -13.948], [0.058, 6.149, -13.016], [7.927, 2.192, -12.898], [4.037, 6.033, -12.298], [4.033, 1.923, -12.304], [6.09, 4.042, -11.51], [6.139, 8.031, -11.522], [1.926, 0.01, -11.544], [1.875, 4.045, -11.38], [6.143, 2.04, -9.941], [6.146, 6.026, -9.945], [1.899, 1.982, -9.941], [1.907, 6.08, -9.922], [4.022, 2.003, -8.638], [4.029, 6.042, -8.628], [0.003, 6.037, -8.422], [8.034, 2.007, -8.425], [4.017, 4.021, -7.192], [4.026, 8.036, -7.172], [0.006, 4.02, -7.029], [8.023, 8.036, -7.018], [5.988, 0.002, -5.67], [5.988, 4.015, -5.686], [2.043, 0.002, -5.681], [2.048, 4.016, -5.683], [6.022, 6.022, -4.256], [6.022, 2.007, -4.256], [2.007, 6.022, -4.256], [2.007, 2.007, -4.256], [0.0, 6.022, -2.844], [0.0, 2.007, -2.844], [4.015, 6.022, -2.844], [4.015, 2.007, -2.844], [0.0, 0.0, -1.422], [0.0, 4.015, -1.422], [4.015, 0.0, -1.422], [4.015, 4.015, -1.422], [6.022, 0.0, 0.0], [6.022, 4.015, 0.0], [2.007, 0.0, 0.0], [2.007, 4.015, 0.0], [6.022, 6.022, 1.411], [6.022, 2.007, 1.411], [2.007, 6.022, 1.411], [2.007, 2.007, 1.411], [0.0, 6.022, 2.822], [0.0, 2.007, 2.822], [4.015, 6.022, 2.822], [4.015, 2.007, 2.822], [0.0, 0.0, 4.245], [0.0, 4.015, 4.245], [4.015, 0.0, 4.245], [4.015, 4.015, 4.245], [6.05, 0.01, 5.671], [6.051, 3.999, 5.629], [1.98, 0.001, 5.695], [1.971, 3.998, 5.675], [6.092, 5.991, 7.036], [1.854, 6.005, 7.1], [6.076, 2.032, 7.092], [1.894, 2.007, 7.142], [3.993, 5.97, 8.257], [4.004, 2.084, 8.393], [7.946, 5.914, 8.718], [7.968, 2.071, 8.705], [4.512, 7.967, 9.487], [4.527, 4.129, 9.746], [7.018, 8.012, 9.787], [7.038, 3.976, 10.372], [3.033, 7.957, 11.512], [5.008, 1.932, 11.745], [1.021, 6.007, 11.58], [1.09, 1.966, 11.66], [3.081, 4.039, 11.819], [5.059, 6.096, 12.338], [7.183, 0.011, 12.329], [7.106, 3.741, 13.038], [3.062, 7.642, 14.249], [4.578, 3.907, 14.345], [7.555, 6.058, 14.379], [5.72, 1.117, 14.56], [1.216, 2.627, 14.53], [0.378, 0.285, 15.936], [5.208, 6.649, 16.211], [2.044, 5.111, 15.788], [6.871, 3.526, 16.098], [3.46, 1.851, 16.29], [2.773, 7.309, 17.935], [7.853, 5.915, 17.977], [4.175, 4.351, 17.886], [1.39, 3.134, 18.259], [6.002, 1.078, 17.832], [0.468, 0.476, 19.49], [5.252, 6.741, 19.776], [2.019, 5.321, 20.168], [6.792, 3.555, 19.653], [3.682, 1.806, 19.94]]}}], "notes_on_the_results": {"notes": ["in cell 1 the two interfaces together are rich in the semiconductor's anions, as the search could choose among a face's endings and add atoms; a real contact with fewer to draw on could have another barrier", "at electron barriers under 0.18 eV the Fermi level is inside r²SCAN's own conduction band, whose electrons may hold the barrier up", "in its cell the two crystals have mixed, so the interface isn't abrupt: the barrier there is that of the mixed layer found, and not of the contact's own crystal and face, and the interface energy includes the heat of that reaction, as far as this thin cell and short search let it go", "the search could add or remove atoms at the chemical potentials given, as if from a reservoir, and the interface energy includes what that gained; had the two crystals been their only source, with pure elements left over or the alloy's proportions shifted, the same cells would give −0.58 J/m², or less if those elements reacted in turn", "along (001) this ordered alloy is a stack of pure planes, and the search tried only three of each face's four endings, so which parent compound's layer meets the contact, and a surplus of up to a plane, may come from that limit or from only a slight preference"]}, "run_times": ["structure search with the learned potential PET-MAD (102 atoms): 418 s on 16 vCPUs (AMD EPYC).", "r²SCAN relaxation in our DFT code (102 atoms): 62 s on 16 vCPUs (AMD EPYC).", "r²SCAN single point in our DFT code (102 atoms): 590 s on 16 vCPUs (AMD EPYC)."]}